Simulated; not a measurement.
{"formula": "CaAl2Si2O7(OH)2·H2O", "space_group": "Pnma", "property": "orbital make-up of the electronic states", "method": {"name": "r²SCAN, with Löwdin's projections of the states", "program": "our DFT code", "known_error": "In our tests on 61 crystals, our DFT code and VASP agreed within 0.05 eV on a centre and 1 point on a share nine times in ten, but another choice of orbitals often changes a share by 10 to 60% of itself, and typically moves a centre by 0.1 eV, or by 0.3 for an early metal's d and 0.7 for a metal's p."}, "notes": ["Our DFT code projects the states on free atoms' orbitals, made orthogonal by Löwdin's method, and our own script averages over energy, so counts and shares are approximate.", "A shell's centre is the mean energy of the middle 80% of its filled states, over all its element's atoms, and its marks are the means around their 10% and 90% points. Its count includes its share of the bonds, so a formally empty shell has one too.", "What a shell has below the lowest energy that is counted, as in the 2s bands of N, O and F, is left out, so its count can be short.", "Energies are from the valence-band top, and states are counted down to −12 eV. A shell may have gaps between its marks, so its centre is a mean and needn't be a level. Weight in a distant band can pull a mark far out, and the centre too.", "The shares of the highest filled and the lowest empty state are means over any states that are degenerate with them. Those within 0.3 eV can differ, since a flatter band nearby can outweigh that state.", "The empty d shell of Ca is projected on for the shares, and not for the counts.", "The d shell of Ca is wide enough to take in part of the neighbours' states, so its weight in the filled states can be too high.", "The remaining notes are on the crystal's structure and ground state.", "The gap in r²SCAN is typically 20 to 30% too narrow, by our tests."], "caution": "Some of these results are doubtful; see the notes after them.", "values": {"filled_shells": {"Al 3p": {"electrons_per_atom": 0.7, "centre_eV": -4.13, "lower_mark_eV": -6.9, "upper_mark_eV": -2.2}, "H 1s": {"electrons_per_atom": 0.4, "centre_eV": -6.55, "lower_mark_eV": -7.8, "upper_mark_eV": -3.8}, "Si 3p": {"electrons_per_atom": 0.9, "centre_eV": -4.33, "lower_mark_eV": -6.5, "upper_mark_eV": -2.0}, "O 2p": {"electrons_per_atom": 5.2, "centre_eV": -2.81, "lower_mark_eV": -6.4, "upper_mark_eV": -0.7}}, "shares_within_0.3_eV_of_the_valence_band_top_percent": {"O 2p": 97, "Ca 3d": 1, "the rest": 1}, "shares_within_0.3_eV_of_the_conduction_band_bottom_percent": {"H 1s": 11, "Ca 3d": 5, "O 2p": 4, "Al 3p": 1, "Si 3p": 1, "the rest": 77}, "shares_of_the_highest_filled_state_percent": {"O 2p": 98, "the rest": 1}, "shares_of_the_lowest_empty_state_percent": {"H 1s": 11, "Ca 3d": 4, "O 2p": 2, "the rest": 82}}, "structure": {"cell": {"a": 13.09, "b": 5.86, "c": 8.774}, "sites": [["Ca", "4c", 0.2486, 0.25, 0.0805], ["Al", "4a", 0, 0, 0], ["Al", "4b", 0, 0, 0.5], ["H", "4c", 0.1006, 0.25, 0.3198], ["H", "4c", 0.2167, 0.25, 0.4508], ["H", "4c", 0.3284, 0.25, 0.3801], ["H", "4c", 0.4716, 0.25, 0.2815], ["Si", "4c", 0.1345, 0.25, 0.7278], ["Si", "4c", 0.3685, 0.25, 0.73], ["O", "4c", 0.0395, 0.25, 0.3804], ["O", "4c", 0.0657, 0.25, 0.8847], ["O", "4c", 0.2537, 0.25, 0.3558], ["O", "4c", 0.2513, 0.25, 0.7994], ["O", "4c", 0.4374, 0.25, 0.8868], ["O", "4c", 0.4493, 0.25, 0.3887], ["O", "8d", 0.1157, 0.5219, 0.1288], ["O", "8d", 0.1208, 0.0266, 0.6211]], "relaxed_in": "r²SCAN", "starting_structure": "a measured one from the Crystallography Open Database"}, "ground_state": {"method": "r²SCAN", "program": "our DFT code", "energy_above_hull_meV_per_atom": 0, "magnetic_order": "none"}, "notes_on_the_results": {"notes": ["The rest of the states lies in shells that aren't named, such as most elements' outer s, or in no orbital, as between the atoms. At the conduction-band bottom it is so large that the named shells are a poor description. Most metals' empty p shells aren't projected on, so their neighbours' counts and shares take in part of that weight."]}, "run_times": {"this_property": ["Our DFT code, r²SCAN single point with density of states, 2 runs (76 atoms, 45 k-points, 350-point k-mesh for the density of states): 2.9 to 3.3 min each on 16 vCPUs (Intel Xeon).", "Of these, the runs added for the analysis of the shells (methods run: r²SCAN) used 53 vCPU-minutes.", "Of these, the runs added for the analysis of the band edges (methods run: r²SCAN) used 46 vCPU-minutes.", "A calculation may also rest on runs that weren't added for it."]}}